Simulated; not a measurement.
{"formula": "K3TaPo4", "space_group": "I-43m", "property": "spin–orbit splittings at the band edges", "method": {"name": "r²SCAN with spin–orbit coupling", "program": "dft", "known_error": "In our tests on 11 semiconductors with no atom heavier than tellurium, r²SCAN's split-off energies were typically 5% under the measured ones (in Carrier and Wei, arXiv:cond-mat/0403409), while its gaps are usually too narrow, and its spin splittings have had only one test against measurement (Sakano et al., arXiv:1205.3005)."}, "notes": ["The bands, and so the gap, were made self-consistent with spin–orbit coupling, with no atom moved.", "Coordinates of k are in the reciprocal axes of the conventional cell.", "The remaining notes are on the crystal's structure and ground state.", "One compound that might be among its lowest competing phases, Ta₂₁Po₁₃ (structure by analogy, space group P6mm, with 136 atoms in its primitive cell), went uncalculated, so the energy above the hull may be too low.", "Nearly all the compounds of Po from which the hull is built are copies of like elements' compounds, so a missing competing phase is likelier than usual.", "The ground state's two gaps alone don't show whether spin–orbit coupling has inverted the bands.", "Without spin–orbit coupling, the gap in r²SCAN+rVV10 of a compound of Pb, Bi or Po can be far wider than the real one, as it is in PbTe and Bi₂Te₃.", "With spin–orbit coupling a gap in r²SCAN+rVV10 is usually too narrow, unless the bands are inverted, so it needn't be nearer the real one than the gap without."], "caution": "Some of these results are doubtful; see the notes after them.", "values": {"r²SCAN_gap_without_the_coupling_eV": 1.2, "r²SCAN_gap_with_the_coupling_eV": 0.73, "valence_top_at": "near k = (0.98, 0.02, 0.02)", "conduction_bottom_at": "near k = (0.98, 0.02, 0.02)", "valence_spin_splitting_meV": 7, "conduction_spin_splitting_meV": 3}, "structure": {"cell": {"a": 8.615}, "sites": [["K", "6b", 0, 0.5, 0.5], ["Ta", "2a", 0, 0, 0], ["Po", "8c", 0.1819, 0.1819, 0.1819]], "relaxed_in": "r²SCAN+rVV10", "starting_structure": "a guess, made by putting other elements into another crystal's structure, with its cell estimated from like compounds, by learned potentials and a fit to DFT's volumes"}, "ground_state": {"method": "r²SCAN+rVV10", "program": "dft", "energy_above_hull_meV_per_atom": 19, "magnetic_order": "none"}, "notes_on_the_results": {"notes": ["In so narrow a gap the coupling may have inverted the bands, which this calculation doesn't check.", "Without the coupling, the valence edge at H is a threefold level. With it, the second pair of levels there lies under 1 meV lower than the first, and the third 1.18 eV lower. The closest fit to one threefold level has a split-off energy of 1.18 eV. That doesn't count as a value, since without the coupling another level lies 1.06 eV lower, and the coupling here may be strong enough to mingle the two.", "Without the coupling, the conduction edge isn't a threefold level that lies clear of the other bands, so it gets no split-off energy.", "Spins at the valence edge: the band's two branches lie 6.6 meV apart. The edge lies 0.022 Å⁻¹ from H, where time reversal makes them meet, and 4.7 meV higher than the band there. At H the level is fourfold, or nearly, so no one linear coefficient describes it. In the directions that were tried, a step of 0.004 Å⁻¹ parts the two levels nearest the gap as an α of up to 0.16 eV Å would, which doesn't count.", "Spins at the conduction edge: the band's two branches lie 3.4 meV apart. The edge lies 0.021 Å⁻¹ from H, where time reversal makes them meet, and 2.3 meV lower than the band there. At H the level is fourfold, or nearly, so no one linear coefficient describes it. In the directions that were tried, a step of 0.004 Å⁻¹ parts the two levels nearest the gap as an α of up to 0.08 eV Å would, which doesn't count."]}, "run_times": {"this_property": ["r²SCAN single point, 2 runs (8 atoms): 8 s (3×3×3 k-mesh) and 23 s (5×5×5 k-mesh) on 4 vCPUs (Intel Xeon).", "r²SCAN single point with band energies, 2 runs (8 atoms, 3×3×3 k-mesh): 17 s (bands at 2 k-points) and 44 s (bands at 20 k-points) on 4 vCPUs (Intel Xeon).", "r²SCAN+SOC single point with band energies (8 atoms, 3×3×3 k-mesh, with a search for the band edges over many further k-points): 69 s on 16 vCPUs (AMD EPYC).", "Together these used 25 vCPU-minutes."]}}